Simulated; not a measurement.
{"series": "Metals' own adatoms on metals' bcc (211) faces", "what_changes": "the metal", "about": "These values are gathered from the members' own records, and the series may have further members that aren't given here. A pair of members is compared in the methods that have both. The methods disagree on it if two put it in opposite orders, each by more than any stated margin, and it's otherwise too close to tell if one is within that margin. Signs are counted likewise. A percentage is null where the mean size is within the margin. Agreement between methods doesn't show that they're right.", "quantities": [{"quantity": "barrier for hopping, in the easiest direction, in eV", "methods_and_checks": ["Plane-wave PAW in the DFT code. Sites and paths were searched on a learned potential that was corrected to each member's first method, and were converged in every semilocal one, while any hybrid's values are single points. A barrier for hopping is the highest saddle on the lowest route that was found from the adatom's lowest site to a copy of it, less that site's energy. On flat faces, mostly of metals, r²SCAN+rVV10's barriers have a median error of 26% against 87 measurements, which misses our mark of 20%."], "members": [{"member": "Mo(211)", "note": "Its own record lists a doubt.", "r²SCAN+rVV10": 0.624, "PBEsol": 0.636, "RPBE": 0.606}, {"member": "W(211)", "note": "Its own record lists a doubt.", "PBEsol": 0.831, "r²SCAN+rVV10": 0.846, "RPBE": 0.807}], "agreement": {"margin": 0.02, "all methods": {"on_each_member's_sign": {"agree": 2, "disagree": 0}, "on_each_pair's_order": {"agree": 1, "disagree": 0}}, "PBEsol against r²SCAN+rVV10": {"on_each_member's_sign": {"agree": 2, "disagree": 0}, "on_each_pair's_order": {"agree": 1, "disagree": 0}, "mean_difference": -0.0015, "mean_absolute_difference_as_percent_of_the_mean_size": 1.8, "mean_absolute_difference_in_changes_between_members_as_percent_of_their_mean_size": 12.2}, "RPBE against r²SCAN+rVV10": {"on_each_member's_sign": {"agree": 2, "disagree": 0}, "on_each_pair's_order": {"agree": 1, "disagree": 0}, "mean_difference": -0.0285, "mean_absolute_difference_as_percent_of_the_mean_size": 3.9, "mean_absolute_difference_in_changes_between_members_as_percent_of_their_mean_size": 9.5}}}, {"quantity": "barrier for hopping, in any other direction, in eV", "methods_and_checks": ["Plane-wave PAW in the DFT code. Sites and paths were searched on a learned potential that was corrected to each member's first method, and were converged in every semilocal one, while any hybrid's values are single points. A barrier for hopping is the highest saddle on the lowest route that was found from the adatom's lowest site to a copy of it, less that site's energy. On flat faces, mostly of metals, r²SCAN+rVV10's barriers have a median error of 26% against 87 measurements, which misses our mark of 20%."], "members": [{"member": "Mo(211)", "note": "Its own record lists a doubt.", "r²SCAN+rVV10": 2.297, "PBEsol": 2.361, "RPBE": 2.087}, {"member": "W(211)", "note": "Its own record lists a doubt.", "PBEsol": 3.234, "r²SCAN+rVV10": 3.075, "RPBE": 2.86}], "agreement": {"margin": 0.02, "all methods": {"on_each_member's_sign": {"agree": 2, "disagree": 0}, "on_each_pair's_order": {"agree": 1, "disagree": 0}}, "PBEsol against r²SCAN+rVV10": {"on_each_member's_sign": {"agree": 2, "disagree": 0}, "on_each_pair's_order": {"agree": 1, "disagree": 0}, "mean_difference": 0.111, "mean_absolute_difference_as_percent_of_the_mean_size": 4.2, "mean_absolute_difference_in_changes_between_members_as_percent_of_their_mean_size": 12.2}, "RPBE against r²SCAN+rVV10": {"on_each_member's_sign": {"agree": 2, "disagree": 0}, "on_each_pair's_order": {"agree": 1, "disagree": 0}, "mean_difference": -0.213, "mean_absolute_difference_as_percent_of_the_mean_size": 7.9, "mean_absolute_difference_in_changes_between_members_as_percent_of_their_mean_size": 0.6}}}, {"quantity": "barrier for exchange with a surface atom, in eV", "methods_and_checks": ["Plane-wave PAW in the DFT code. Sites and paths were searched on a learned potential that was corrected to each member's first method, and were converged in every semilocal one, while any hybrid's values are single points. In an exchange the adatom takes a surface atom's place, and that atom becomes the adatom. On flat faces, mostly of metals, r²SCAN+rVV10's barriers have a median error of 26% against 87 measurements, which misses our mark of 20%."], "members": [{"member": "Mo(211)", "note": "Its own record lists a doubt.", "r²SCAN+rVV10": 1.249, "PBEsol": 1.199, "RPBE": 1.103}, {"member": "W(211)", "note": "Its own record lists a doubt.", "PBEsol": 1.838, "r²SCAN+rVV10": 1.927, "RPBE": 1.772}], "agreement": {"margin": 0.02, "all methods": {"on_each_member's_sign": {"agree": 2, "disagree": 0}, "on_each_pair's_order": {"agree": 1, "disagree": 0}}, "PBEsol against r²SCAN+rVV10": {"on_each_member's_sign": {"agree": 2, "disagree": 0}, "on_each_pair's_order": {"agree": 1, "disagree": 0}, "mean_difference": -0.0695, "mean_absolute_difference_as_percent_of_the_mean_size": 4.4, "mean_absolute_difference_in_changes_between_members_as_percent_of_their_mean_size": 5.8}, "RPBE against r²SCAN+rVV10": {"on_each_member's_sign": {"agree": 2, "disagree": 0}, "on_each_pair's_order": {"agree": 1, "disagree": 0}, "mean_difference": -0.151, "mean_absolute_difference_as_percent_of_the_mean_size": 9.5, "mean_absolute_difference_in_changes_between_members_as_percent_of_their_mean_size": 1.3}}}, {"quantity": "adsorption energy, in eV", "methods_and_checks": ["Plane-wave PAW in the DFT code. Sites and paths were searched on a learned potential that was corrected to each member's first method, and were converged in every semilocal one, while any hybrid's values are single points. An adsorption energy is from the clean slab and the free atom, and is negative where the atom binds. Against 26 measured adsorption energies of metal atoms, nearly all on metals, r²SCAN+rVV10's median error is 26% (0.53 eV; always guessing the measured median gives 15%), and it binds too strongly in 21. That misses our mark of 10%."], "members": [{"member": "Mo(211)", "note": "Its own record lists a doubt.", "r²SCAN+rVV10": -5.052, "PBEsol": -6.237, "RPBE": -4.872}, {"member": "W(211)", "note": "Its own record lists a doubt.", "PBEsol": -8.157, "r²SCAN+rVV10": -7.295, "RPBE": -6.77}], "agreement": {"margin": 0.02, "all methods": {"on_each_member's_sign": {"agree": 2, "disagree": 0}, "on_each_pair's_order": {"agree": 1, "disagree": 0}}, "PBEsol against r²SCAN+rVV10": {"on_each_member's_sign": {"agree": 2, "disagree": 0}, "on_each_pair's_order": {"agree": 1, "disagree": 0}, "mean_difference": -1.02, "mean_absolute_difference_as_percent_of_the_mean_size": 16.6, "mean_absolute_difference_in_changes_between_members_as_percent_of_their_mean_size": 14.4}, "RPBE against r²SCAN+rVV10": {"on_each_member's_sign": {"agree": 2, "disagree": 0}, "on_each_pair's_order": {"agree": 1, "disagree": 0}, "mean_difference": 0.353, "mean_absolute_difference_as_percent_of_the_mean_size": 5.7, "mean_absolute_difference_in_changes_between_members_as_percent_of_their_mean_size": 15.4}}}]}